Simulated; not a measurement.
{"formula": "V11Pt", "space_group": "Immm", "property": "electric field gradients and quadrupole couplings", "method": {"name": "r²SCAN", "program": "dft", "known_error": "These runs use's own PAW data, which differ from the ground state's."}, "notes": ["The gradients are for atoms at rest. Vzz is the tensor's principal value of largest size. A coupling is the size of eQVzz/h, for the isotope's tabulated quadrupole moment Q (Stone, IAEA, INDC(NDS)-0833, 2021). A site's number counts its element's sites in the structure's order.", "Spin–orbit coupling is left out, which can move the gradients at and beside Pt. In our tests it moved some heavy elements' by next to nothing, and Bi's in Bi₂Se₃ by over half.", "We haven't compared a gradient at Pt with measurement, so the known error doesn't cover it."], "caution": "Some of these results are doubtful; see the notes after them.", "structure": {"cell": {"a": 4.27, "b": 5.982, "c": 12.497}, "sites": [["V", "2a", 0, 0, 0], ["V", "4h", 0, 0.2594, 0.5], ["V", "4i", 0, 0, 0.333], ["V", "4j", 0.5, 0, 0.1652], ["V", "8l", 0, 0.244, 0.171], ["Pt", "2d", 0.5, 0, 0.5]], "relaxed_in": "r²SCAN", "starting_structure": "a guess, made by putting other elements into another crystal's structure, and relaxing or resizing it with learned potentials"}, "values": {"sites": {"V1": {"Vzz_1e21_V_per_m2": 5.06, "asymmetry": 0.15, "isotope": "51V", "quadrupole_coupling_size_MHz": 6.36, "highest_NQR_line_MHz": 1.36}, "V2": {"Vzz_1e21_V_per_m2": 0.2, "asymmetry": 0.26, "isotope": "51V", "quadrupole_coupling_size_MHz": 0.253, "highest_NQR_line_MHz": 0.054}, "V3": {"Vzz_1e21_V_per_m2": -2.67, "asymmetry": 0.11, "isotope": "51V", "quadrupole_coupling_size_MHz": 3.35, "highest_NQR_line_MHz": 0.718}, "V4": {"Vzz_1e21_V_per_m2": -0.36, "asymmetry": 0.06, "isotope": "51V", "quadrupole_coupling_size_MHz": 0.447, "highest_NQR_line_MHz": 0.096}, "V5": {"Vzz_1e21_V_per_m2": null}, "Pt": {"Vzz_1e21_V_per_m2": 2.59, "asymmetry": 0.66, "Vzz_axis": "along b"}}}, "ground_state": {"method": "r²SCAN", "program": "dft", "energy_above_hull_meV_per_atom": null, "magnetic_order": "none"}, "notes_on_the_results": {"notes": ["In 10²¹ V/m², Vzz comes out as +0.17 (asymmetry 0.20) at V5. That isn't given as a value, since it changes much with the k-points.", "At Pt, a coarser mesh of k-points changes the gradient by 9%.", "By Löwdin's projections in the DFT code, Pt's d orbitals hold 8.79 electrons, and dxy + dx²−y² − (dxz + dyz)/2 − dz² is +0.02, with z along the axis of Vzz. These counts move charge from anions to cations, so they compare only between sites with like neighbours, and to about 0.03 electron. A positive imbalance makes Vzz more positive, but uneven p orbitals, which aren't counted, often outweigh it.", "The gradient at Pt is what is left of large parts that cancel.", "At V1, V2, V3 and V4, a coarser mesh of k-points may change the gradient by up to a quarter, or by 0.04 × 10²¹ V/m² where it is small.", "The remaining notes are on the crystal's structure and ground state.", "We don't give the energy above the hull, which is in doubt."]}, "run_times": {"this_property": ["r²SCAN single point with electric field gradients (12 atoms, 1,125 k-points): 68 s on 4 vCPUs (Intel Xeon).", "r²SCAN single point with electric field gradients on a coarser k-mesh as a check (12 atoms, 560 k-points): 27 s on 4 vCPUs (Intel Xeon).", "r²SCAN single point (12 atoms, 560 k-points): 46 s on 4 vCPUs (AMD EPYC).", "Together these used 9.4 vCPU-minutes."]}}